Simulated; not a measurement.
{"formula": "Ti6FeRu5", "space_group": "Immm", "property": "electric field gradients and quadrupole couplings", "method": {"name": "r²SCAN", "program": "dft", "known_error": "In our tests on 74 crystals, 83 quadrupole couplings of various elements lay typically 10% from the measured ones, and within 25% four times in five, though small ones can be far off."}, "notes": ["The gradients are for atoms at rest. Vzz is the tensor's principal value of largest size. A coupling is the size of eQVzz/h, for the isotope's tabulated quadrupole moment Q (Stone, IAEA, INDC(NDS)-0833, 2021). A site's number counts its element's sites in the structure's order.", "The remaining notes are on the crystal's structure and ground state.", "r²SCAN puts the magnetic metals Cr, Fe and Co too low in energy beside many of their compounds, so one that has been made can seem unstable, most of all where that element is among its competing phases."], "caution": "Some of these results are doubtful; see the notes after them.", "structure": {"cell": {"a": 4.31, "b": 6.1, "c": 12.926}, "sites": [["Ti", "4g", 0, 0.2461, 0], ["Ti", "8l", 0, 0.2521, 0.3351], ["Fe", "2b", 0, 0.5, 0.5], ["Ru", "2c", 0.5, 0.5, 0], ["Ru", "4i", 0, 0, 0.1655], ["Ru", "4j", 0.5, 0, 0.3332]], "relaxed_in": "r²SCAN", "starting_structure": "a calculated one from the Alexandria database"}, "values": {"sites": {"Ti1": {"Vzz_1e21_V_per_m2": -0.49, "asymmetry": 0.94, "Vzz_axis": "along c", "isotope": "49Ti", "quadrupole_coupling_size_MHz": 2.94, "highest_NQR_line_MHz": 0.57}, "Ti2": {"Vzz_1e21_V_per_m2": 0.47, "asymmetry": 0.03, "Vzz_axis": "along its bonds to Fe and Ru", "isotope": "49Ti", "quadrupole_coupling_size_MHz": 2.79, "highest_NQR_line_MHz": 0.597}, "Fe": {"Vzz_1e21_V_per_m2": -0.3, "asymmetry": 0.71}, "Ru1": {"Vzz_1e21_V_per_m2": 1.78, "asymmetry": 0.52, "isotope": "101Ru", "quadrupole_coupling_size_MHz": 19.8, "highest_NQR_line_MHz": 5.68}, "Ru2": {"Vzz_1e21_V_per_m2": -0.76, "asymmetry": 0.63, "isotope": "101Ru", "quadrupole_coupling_size_MHz": 8.47, "highest_NQR_line_MHz": 2.38}, "Ru3": {"Vzz_1e21_V_per_m2": 0.21, "asymmetry": 0.32, "isotope": "101Ru", "quadrupole_coupling_size_MHz": 2.29, "highest_NQR_line_MHz": 0.673}}}, "ground_state": {"method": "r²SCAN", "program": "dft", "energy_above_hull_meV_per_atom": 9, "magnetic_order": "none"}, "notes_on_the_results": {"notes": ["At Ti1, a coarser mesh of k-points changes the gradient by 8%.", "At Ti2, a coarser mesh of k-points changes the gradient by 9%.", "At Fe, Ru1, Ru2 and Ru3, a coarser mesh of k-points may change the gradient by up to a quarter, or by 0.04 × 10²¹ V/m² where it is small.", "Where the asymmetry is near 1, Vzz's sign and axis say little."]}, "run_times": {"this_property": ["r²SCAN single point with electric field gradients, 2 runs (12 atoms): 12 s (540 k-points) and 21 s (1,125 k-points) on 16 vCPUs (AMD EPYC)."]}}